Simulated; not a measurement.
{"title": "Next cycle's ligand exchange, on α-cristobalite SiO₂(101) with 4.9 single silanols per nm²: first InMe₃ binds at O–H and loses Me as CH₄; then H₂O replaces the grafted group's Me with OH, releasing CH₄ (twice); and in this step InMe₃ binds at the grafted group's O–H and loses Me as CH₄", "sort": "next cycle's ligand exchange", "process": "Steps of this sort occur in a precursor's half-cycle of atomic layer deposition. These molecules and this surface are one of many combinations that were calculated for comparison, and need not be a working process.", "equation": "In–O–H* + InMe₃ → In–O–InMe₂* + CH₄", "notation": "A star marks what is bound to the surface. The atoms before a grafted atom count the surface's hydrogens that its ligands have taken, and it may be bonded to more. Me is methyl.", "surface": "α-cristobalite SiO₂(101) with 4.9 single silanols per nm², carrying the product of O–H* + InMe₃ → O–InMe₂* + CH₄, and then of O–InMe₂* + H₂O → O–InMe(OH)* + CH₄, and then of O–InMe(OH)* + H₂O → O–In(OH)₂* + CH₄. As first prepared, its In atom was bonded to one O and one OH of the face's own", "molecules": ["InMe₃, trimethylindium (TMIn)", "H₂O, water", "CH₄, methane"], "series": [{"series": "on α-cristobalite SiO₂(101) with 4.9 single silanols per nm²: first InMe₃ binds at O–H and loses Me as CH₄; then H₂O replaces the grafted group's Me with OH, releasing CH₄ (twice); and in this step MMe₃ binds at the grafted group's O–H and loses Me as CH₄", "what_changes": "the central atom M", "here": "In"}, {"series": "on α-cristobalite SiO₂(101) with 4.9 single silanols per nm², at a grafted M–OH: InMe₃ binds at O–H and loses Me as CH₄", "what_changes": "the hydroxide or amide that is grafted beneath", "here": "In(OH)₂"}], "method": {"slab": "The slab was cut from the bulk crystal, with two sheets of tetrahedra. Its lowest layers are held at the bulk's places, and their cut bonds are capped with H. Its top was annealed with the learned potential PET-MAD-S 1.6, and r²SCAN+rVV10 then chose among several forms. The cell has r²SCAN+rVV10's own lattice constants. For this record DFT relaxed all but the 40 held atoms of the slab's 116 (InSi₃₂H₁₇O₆₆), in a periodic cell of 12.86 by 12.86 Å at 99° (1.63 nm²) that is 27.5 Å high. Any DFT that went into making the slab beforehand, as for its lattice constants, was done in our DFT code, another plane-wave PAW code.", "dft": "Plane-wave PAW DFT in VASP 6.6.1, with a cutoff of 500 eV, the Γ point alone, Gaussian smearing of 0.01 eV and a dipole correction. Each gas is one molecule in a box, at the same cutoff. The PAW datasets are VASP's C_GW_new, H_GW, In_d, O_GW_new and Si, whose projectors are applied in real space on slabs. Structures were converged on r²SCAN+rVV10's own forces, to 0.03 eV/Å unless a doubt says otherwise, by our optimiser, in which a learned potential only chooses the next point, or for some of this step's minima by a preconditioned L-BFGS on DFT's forces alone. Each energy is then a single point from a fresh start, with its total moment held at a whole number. Where a closed shell on a slab had orbitals that polarise easily, or a narrow gap, a start with opposed moments was tried too, and a triplet if that won, if the gap was narrow or, in r²SCAN+rVV10, if one atom had filled and empty levels close together. A molecule with a small gap was tried at other total moments. Other methods began from r²SCAN+rVV10's moments, and on a slab kept an open shell's total. The lowest state is given, and that search can miss a lower one. The values in HSE06-D3(BJ), rev-vdW-DF2 and RPBE are such single points on r²SCAN+rVV10's structures, and not those methods' own minima or saddles. RPBE has no dispersion term, so can put a state that dispersion binds, as it does a large adsorbed molecule, far too high. Short launches in RPBE start each run, seed its spins, and print the charges of r²SCAN+rVV10's orbitals, which they then hold still. Their energies and forces, of which VASP can warn, aren't used.", "search": "Paths were searched with the potential PET-MAD (PET-MAD-S 1.6, learned from r²SCAN without spin), with D3(BJ) added. From 4 choices of reacting atoms it relaxed 306 poses with the bonds half made, tried to climb from 37 of them to saddles, and drove the bonds from 20 other starts, and found 55 paths, repeats included. A second learned potential made 177 further searches for saddles and relaxed 200 poses of the adsorbed gas. 6 of the lowest paths were then tried in DFT. The record gives one that runs downhill from the gas if there is one, and otherwise the lowest, preferring those without side reactions. Each saddle has a negative curvature in DFT, and was followed down on both sides. A lower path, or another reaction altogether, may exist. Any barrier between the gas and the path's start wasn't searched for in DFT. For the adsorbed gas, DFT also began from a like step's form, with this step's elements put in and relaxed on a learned potential.", "zero_point_terms": "They are harmonic, from the vibrations of 19 atoms at and around the reacting bonds, with all the others held. Each is for r²SCAN+rVV10's own states, and needn't suit a method whose value is between others. DFT's are from central differences of 0.03 Å, which soften the turning of an X–H, so that a free H₂'s or HF's reads up to about 200i cm⁻¹. "}, "known_errors": ["This sort of step missed our check against measurements. Against 4 measured apparent activation energies, of silanes with silica's OH and of water with Al–CH₃, with zero-point terms added, r²SCAN+rVV10 was off by 0.27 eV on average (31% of their mean size), and too low in 2. On the same structures the error was 0.26 eV (30%) in HSE06-D3(BJ), 0.28 eV (33%) in rev-vdW-DF2, 0.48 eV (56%) in RPBE. Of 5 differences over 0.3 eV between those cases, r²SCAN+rVV10 had the right sign in 3, and was off by 0.45 eV (55%) on average. One reference was measured in supercritical CO₂, and one is our slope through two measured rates. No barrier of a metal precursor, or on a nitride, was checked. As a rough test of energies, one molecule's ligand exchanges in r²SCAN+rVV10 released this share of a whole cycle's measured heat, which includes the film's condensation: 72% for Al₂O₃. These checks, and any counts of repeated searches, are from calculations in our DFT code, another code. On our DFT code's structures for 81 cases, VASP's barriers and energies differed from that code's by a mean 0.016 eV in r²SCAN+rVV10 (1.4% of their mean size), by 0.009 eV or less in HSE06-D3(BJ) and RPBE (under 1%), and by 0.031 eV in rev-vdW-DF2 (3%). In the 38 quickest of 64 cases that were repeated whole, r²SCAN+rVV10's values differed by a median 0.013 eV (1%). But three of those searches ended with another path or site, and had values up to fourfold, or 1.5 eV, apart.", "In 97 random steps of this kind, searched with one potential, a second search with twice the tries found a path more than 0.1 eV lower, or one with no barrier, in 16, where barriers averaged 0.9 eV. Three slower ones hadn't ended, and neither search can find a mechanism that wasn't among its routes.", "In our DFT code, a finer k-mesh moved barriers and reaction energies by under 0.01 eV on average (under 1%), and by 0.17 eV at most.", "Energies are electronic ones, extrapolated to no smearing, with no zero-point, thermal or entropy terms and no spin–orbit coupling. They hold for this slab and coverage, and the slab's size wasn't varied for this case."], "doubts": ["Some of these results are doubtful; see the notes after them."], "reacting_bonds": {"site_and_mechanism": "at an OH bonded to one In, with that group's own hydrogen", "bonds_to_form": ["H116–C118", "In117–O114"], "bonds_to_break": ["O114–H116", "In117–C118"]}, "outcome": "One saddle was found on the path.", "values": [{"quantity": "barrier", "definition": "The energy of the saddle less that of the adsorbed complex. The path itself starts 0.22 eV above the latter, and no barrier between those two was calculated.", "eV": null}, {"quantity": "saddle's energy from the gas", "definition": "The energy of the saddle less that of the reactants apart. It's negative where the saddle lies below the gas's level.", "eV": null}, {"quantity": "reverse barrier", "definition": "The energy of the saddle less that of the path's end.", "eV": null}, {"quantity": "adsorption energy"}, {"quantity": "reaction energy"}, {"quantity": "reaction energy to the lowest product found"}, {"quantity": "reaction energy before anything leaves"}, {"quantity": "desorption energy of what leaves", "definition": "The energy of the products apart less that of the path's end. It includes the surface's relaxation afterwards, and no barrier to it was searched for.", "eV": {"r²SCAN+rVV10": 0.21, "HSE06-D3(BJ)": 0.21, "rev-vdW-DF2": 0.19, "RPBE": -0.13}, "agreement": "The slab's 3 methods with dispersion agree on the sign, and span 0.02 eV, or 10% of r²SCAN+rVV10's value. RPBE, without dispersion, has the opposite sign to r²SCAN+rVV10.", "zero_point_term_to_add_eV": {"r²SCAN+rVV10": -0.03}}], "notes": ["In the search for the lowest product the protons around the graft could move. So its bridging O usually keeps an H, with a neighbouring group having lost one instead, and the graft can gain a further bond to the surface. The equation shows neither.", "No rate is given, since the barrier or the vibrations that were calculated don't support one.", "HSE06-D3(BJ)'s exact exchange is on VASP's coarser grid (PRECFOCK = Fast). "], "states": {"about": "All of these are r²SCAN+rVV10's, unless a key names another method. An atom's number is its place in the cell, and a bonded neighbour is any atom within about 1.3 times the sum of the covalent radii, which at a saddle can be a mere contact. Energies count from the surface before the step, with any arriving gas far away. An imaginary wavenumber is from DFT's curvature along a direction that the optimiser's model gave, so its size is roughly a lower limit. Stiff vibrations are the harmonic ones above 1300 cm⁻¹, of the atoms around the reacting bonds alone. A slab's gap and edges are those of the whole thin slab at its k-points, surface states and underside included, so they aren't the material's own. Where a molecule has no bound empty level, its LUMO is a state of its box. The dipole is the whole cell's, and is positive where its positive end is on top. Bader's charges are from VASP's smooth valence density, in basins that critic2 found, and in tests lay up to 0.23 e from those of our DFT code (about 6% of Si's, and 10% of H's). ", "in_order": [{"state": "the surface before the step", "is": "a minimum", "lengths_Å": {"O114–H116": 0.99}, "stiff_vibrations_per_cm": [1349, 3284, 3691], "bonded_neighbours_Å": {"O114": "H101 0.97, H116 0.99, In110 2.24", "H116": "O114 0.99"}, "bader_charges_e": {"O114": -1.28, "H116": 0.68}, "gap_eV": {"r²SCAN+rVV10": 5.26, "HSE06-D3(BJ)": 6.4}, "band_edges_from_the_vacuum_eV": {"r²SCAN+rVV10": {"highest_filled": -7.7, "lowest_empty": -2.44}, "HSE06-D3(BJ)": {"highest_filled": -8.6, "lowest_empty": -2.21}}, "dipole_e_Å": 0.17}, {"state": "the arriving gas", "is": "a molecule of InC₃H₉", "lengths_Å": {"In117–C118": 2.17}, "bonded_neighbours_Å": {"In117": "C118 2.17, C122 2.17, C126 2.17", "C118": "H121 1.09, H120 1.09, H119 1.09, In117 2.17"}, "bader_charges_e": {"In117": 1.19, "C118": -0.32}, "homo_lumo_gap_eV": {"r²SCAN+rVV10": 4.72, "HSE06-D3(BJ)": 5.37}}, {"state": "the adsorbed complex", "is": "a minimum off the path, the lowest that was found with the gas whole, which may lie at another site", "energy_eV": -1.06, "lengths_Å": {"In117–C118": 2.17, "In117–O111": 2.32, "In117–In110": 3.67}, "bonded_neighbours_Å": {"In110": "O104 2.00, O98 2.01, O111 2.03, O114 2.18", "O111": "H113 0.96, In110 2.03, In117 2.32", "In117": "C118 2.17, C126 2.20, C122 2.20, O111 2.32", "C118": "H119 1.09, H120 1.09, H121 1.09, In117 2.17"}, "bader_charges_e": {"O111": -1.28, "In117": 1.3, "C118": -0.33, "sum over the atoms from the gas": 0.01}, "gap_eV": {"r²SCAN+rVV10": 3.42, "HSE06-D3(BJ)": 4.26}, "dipole_e_Å": 0.02, "other_bonds_since_the_reactants": "O111–In117 formed"}, {"state": "the path's start", "is": "a minimum", "energy_eV": -0.84, "lengths_Å": {"H116–C118": 2.05, "In117–O114": 3.51, "O114–H116": 0.98, "In117–C118": 2.21}, "bonded_neighbours_Å": {"O114": "H101 0.97, H116 0.98, In110 2.21", "H116": "O114 0.98", "In117": "C122 2.16, C126 2.20, C118 2.21, O97 2.39", "C118": "H121 1.09, H119 1.10, H120 1.10, In117 2.21"}, "bader_charges_e": {"O114": -1.33, "H116": 0.68, "In117": 1.27, "C118": -0.44, "sum over the atoms from the gas": 0.03}, "gap_eV": {"r²SCAN+rVV10": 3.73, "HSE06-D3(BJ)": 4.56}, "dipole_e_Å": 0.18, "other_bonds_since_the_reactants": "O97–In117 formed"}, {"state": "the saddle", "is": "a saddle", "lengths_Å": {"H116–C118": 1.59, "In117–O114": 3.22, "O114–H116": 1.12, "In117–C118": 2.34}, "angles_deg": {"O114–H116–C118": 166, "In117–C118–H116": 74, "H116–O114–In117": 37, "C118–In117–O114": 55}, "imaginary_wavenumber_per_cm": 315, "bonded_neighbours_Å": {"O114": "H101 0.97, H116 1.12, In110 2.11", "H116": "O114 1.12", "In117": "C122 2.16, C126 2.18, C118 2.34, O97 2.20", "C118": "H119 1.09, H121 1.10, H120 1.10, In117 2.34"}, "bader_charges_e": {"O114": -1.31, "H116": 0.56, "In117": 1.35, "C118": -0.52}, "gap_eV": {"r²SCAN+rVV10": 3.41, "HSE06-D3(BJ)": 4.25}, "dipole_e_Å": 0.16, "other_bonds_since_the_reactants": "O97–In117 and O104–H115 formed, and O97–H115 parted"}, {"state": "the path's end", "is": "a minimum", "energy_eV": -2.09, "lengths_Å": {"H116–C118": 1.09, "In117–O114": 2.28, "O114–H116": 5.98, "In117–C118": 6.63}, "bonded_neighbours_Å": {"O114": "H101 0.97, In110 2.06, In117 2.28", "H116": "C118 1.09", "In117": "C122 2.13, C126 2.14, O97 2.17, O114 2.28", "C118": "H119 1.09, H121 1.09, H116 1.09, H120 1.09"}, "bader_charges_e": {"O114": -1.29, "H116": -0.03, "In117": 1.4, "C118": -0.04}, "gap_eV": {"r²SCAN+rVV10": 4.0, "HSE06-D3(BJ)": 4.84}, "dipole_e_Å": 0.33, "other_bonds_since_the_reactants": "O97–In117 and O104–H115 formed, and O97–H115 parted"}, {"state": "the surface after the step", "is": "a minimum", "lengths_Å": {"In117–O114": 2.29}, "bonded_neighbours_Å": {"O114": "H101 0.97, In110 2.06, In117 2.29", "In117": "C122 2.13, C126 2.14, O97 2.17, O114 2.29"}, "bader_charges_e": {"O114": -1.28, "In117": 1.4}, "gap_eV": {"r²SCAN+rVV10": 3.98, "HSE06-D3(BJ)": 4.79}, "band_edges_from_the_vacuum_eV": {"r²SCAN+rVV10": {"highest_filled": -6.54, "lowest_empty": -2.55}, "HSE06-D3(BJ)": {"highest_filled": -7.08, "lowest_empty": -2.29}}, "dipole_e_Å": 0.38, "other_bonds_since_the_reactants": "O97–In117 and O104–H115 formed, and O97–H115 parted"}, {"state": "the leaving gas", "is": "a molecule of CH₄", "lengths_Å": {"H116–C118": 1.09}, "bonded_neighbours_Å": {"H116": "C118 1.09", "C118": "H119 1.09, H120 1.09, H116 1.09, H121 1.09"}, "bader_charges_e": {"H116": 0.0, "C118": 0.0}, "homo_lumo_gap_eV": {"r²SCAN+rVV10": 9.68, "HSE06-D3(BJ)": 10.15}}]}, "structures": {"about": "Positions in Å of the reacting groups and the atoms that hold them, with the vacuum along +z. The slab is periodic in its plane, so two bonded atoms may be printed a cell apart. The minima and saddles are r²SCAN+rVV10's.", "the path's start": "O97 4.98 8.19 13.80; H101 2.41 9.61 16.25; In110 2.95 11.89 14.84; O114 2.99 10.37 16.44; H116 3.87 9.97 16.60; In117 4.61 7.30 15.98; C118 5.67 9.02 16.88; H119 5.30 9.34 17.86; H120 5.75 9.90 16.22; H121 6.70 8.68 17.04; C122 5.67 5.42 15.79; H123 5.04 4.67 15.32; H124 5.97 5.06 16.78; H125 6.57 5.55 15.19; C126 2.42 7.42 15.88; H127 1.97 7.72 16.83; H128 2.09 8.10 15.09; H129 1.99 6.44 15.63", "the saddle": "O97 4.95 8.52 13.68; H101 2.45 9.46 16.20; In110 2.88 11.71 14.88; O114 3.03 10.22 16.36; H116 4.06 9.80 16.47; In117 4.84 7.64 15.70; C118 5.59 9.56 16.81; H119 5.69 9.26 17.86; H120 5.48 10.65 16.80; H121 6.56 9.40 16.32; C122 6.50 6.29 15.96; H123 6.23 5.48 16.65; H124 7.36 6.81 16.37; H125 6.78 5.82 15.01; C126 2.71 7.21 15.84; H127 2.31 7.39 16.84; H128 2.13 7.78 15.10; H129 2.53 6.15 15.61", "the path's end": "O97 4.92 8.54 13.67; H101 2.12 9.17 15.84; In110 2.85 11.41 14.97; O114 2.98 9.60 15.94; H116 5.15 15.14 16.48; In117 4.57 7.98 15.73; C118 5.61 14.81 15.55; H119 6.53 15.38 15.38; H120 4.94 14.98 14.71; H121 5.87 13.75 15.61; C122 6.14 9.02 16.73; H123 6.03 8.98 17.82; H124 6.12 10.06 16.41; H125 7.11 8.60 16.45; C126 3.32 6.25 15.57; H127 3.05 5.84 16.54; H128 2.41 6.52 15.03; H129 3.83 5.48 14.99"}, "notes_on_the_results": {"doubts": ["The search met a form of the surface 0.36 eV below the one that it began from, and energies count from the lower. A state that doesn't share that form may be too high by about as much.", "By the path's end, O97–H115 parted too. The equation doesn't show that, and the energies include it."]}, "run_times": ["search for the lowest product with the learned potential PET-MAD and D3(BJ), 4 runs (121 to 129 atoms): 471 to 634 s each on 16 vCPUs (AMD EPYC, Intel Xeon).", "first guesses at the step's saddles with the learned potential PET-MAD and D3(BJ), 4 runs (121 to 129 atoms): 321 to 639 s each on 16 vCPUs (AMD EPYC, Intel Xeon).", "relaxations with a learned potential, and not DFT, 5 runs (116 to 129 atoms): 27 to 72 s each on one shared H100.", "checks of the proposed structures with the learned potential PET-MAD and D3(BJ), 5 runs (121 to 129 atoms): 50 to 418 s each on 8 vCPUs (AMD EPYC, Intel Xeon).", "r²SCAN+rVV10 relaxation in VASP, with the learned potential PET-MAD choosing the steps (112 atoms): 765 s on 16 vCPUs (AMD EPYC).", "r²SCAN+rVV10 single point in VASP, after a rough start in RPBE, 32 runs (112 to 129 atoms): 227 to 964 s each on 32 vCPUs (AMD EPYC, Intel Xeon).", "r²SCAN+rVV10 relaxation of a molecule in VASP, with the learned potential PET-MAD choosing the steps, 4 runs (3 to 13 atoms): 92 to 1,842 s each on 8 vCPUs (AMD EPYC, Intel Xeon).", "r²SCAN+rVV10 single point of a molecule in VASP, after a rough start in RPBE, 4 runs (3 to 13 atoms): 86 to 201 s each on 8 vCPUs (AMD EPYC, Intel Xeon).", "r²SCAN+rVV10 relaxation in VASP, with the learned potential PET-MAD choosing the steps, 27 runs (116 to 129 atoms): 259 to 802 s each on 32 vCPUs (AMD EPYC, Intel Xeon).", "search for the step's paths with the learned potential PET-MAD and D3(BJ) (129 atoms): 4,616 s on 16 vCPUs (AMD EPYC).", "searches for saddles and their ends with a learned potential, and not DFT, 3 runs (129 atoms): 43 to 176 s each on one shared H100.", "turning groups about their bonds, with no energies: 3 s on 4 vCPUs (Intel Xeon).", "r²SCAN+rVV10 search for saddles and their ends in VASP, with the learned potential PET-MAD choosing the steps (129 atoms): 12,729 s on 32 vCPUs (AMD EPYC).", "r²SCAN+rVV10 relaxation in VASP, by a preconditioned L-BFGS (129 atoms): 874 s on 32 vCPUs (AMD EPYC).", "relaxations with the learned potential PET-MAD and D3(BJ) (124 atoms): 168 s on 16 vCPUs (Intel Xeon).", "rev-vdW-DF2 single point in VASP, after a rough start in RPBE, 7 runs (116 to 129 atoms): 240 to 366 s each on 16 vCPUs (AMD EPYC, Intel Xeon).", "RPBE single point in VASP, after a rough start in RPBE, 7 runs (116 to 129 atoms): 181 to 328 s each on 16 vCPUs (AMD EPYC, Intel Xeon).", "HSE06-D3(BJ) single point in VASP, after a rough start in RPBE, 7 runs (116 to 129 atoms): 368 to 799 s each on 32 vCPUs (AMD EPYC, Intel Xeon).", "rev-vdW-DF2 single point of a molecule in VASP, after a rough start in RPBE, 2 runs (5 to 13 atoms): 30 to 94 s each on 8 vCPUs (AMD EPYC, Intel Xeon).", "RPBE single point of a molecule in VASP, after a rough start in RPBE, 2 runs (5 to 13 atoms): 17 to 39 s each on 8 vCPUs (AMD EPYC).", "HSE06-D3(BJ) single point of a molecule in VASP, after a rough start in RPBE, 2 runs (5 to 13 atoms): 24 to 58 s each on 8 vCPUs (AMD EPYC, Intel Xeon).", "r²SCAN+rVV10 force constants by finite differences in VASP, 6 runs (116 to 129 atoms): 5,464 to 15,523 s each on 32 vCPUs (AMD EPYC, Intel Xeon).", "r²SCAN+rVV10 force constants by finite differences in VASP, 2 runs (5 to 13 atoms): 524 to 3,836 s each on 8 vCPUs (AMD EPYC, Intel Xeon)."]}